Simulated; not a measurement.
{"formula": "Rb2LiNp3S8", "space_group": "P1", "property": "refractive index and optical absorption", "method": {"name": "r²SCAN+rVV10 by independent particles, moved to HSE06's gap, without excitons, local fields, phonons or spin–orbit coupling", "program": "dft", "known_error": "We have no test on magnets, and in our tests on 54 other crystals with direct gaps over 1.2 eV, it missed the refractive index measured below the gap by 3% on average."}, "notes": ["Spin–orbit coupling, which is left out, splits a partly filled f shell, and may change the gap and this spectrum markedly.", "The onsets share the error of HSE06's gap. We have no test on such magnets, and in our tests on four magnetic dioxides of actinides HSE06 missed the measured gap by 0.3 eV on average.", "Coordinates of k are in the reciprocal axes of the conventional cell.", "The remaining notes are on the crystal's structure and ground state.", "A partly filled 5f shell has several states in r²SCAN, and a calculation can end in one that is up to 0.1 eV per atom above the lowest, with another gap and another ranking of the magnetic orders. An order of the 5f electrons can distort a crystal far more here than it really does: in our tests it strained a cubic one by 3.5%.", "The ground state's moments on neptunium are the spins alone, without the orbital moments that spin–orbit coupling brings. The real moments on neptunium, and their order, may be quite different, or they may vanish.", "r²SCAN puts the filled 5f levels of neptunium too high and the empty ones too low, so the real gap may be much wider than r²SCAN's.", "r²SCAN+rVV10 can choose the wrong magnetic order, or give one to a crystal that really has none."], "caution": "Some of these results are doubtful; see the notes after them.", "values": {"refractive_index_at_long_wavelengths": 2.36, "electronic_permittivity": 5.58, "refractive_index_at_589_nm": 2.34, "refractive_index_at_589_nm_by_polarisation": {"at 28° from b": 2.02, "nearly perpendicular to the ab plane": 2.18, "at 3° from a": 2.81}, "birefringence_at_long_wavelengths": 0.451, "birefringence_at_589_nm": 0.785, "abbe_number": null, "onset_of_direct_absorption_at_1_per_μm_eV": 1.54, "onset_above_band_gap_eV": 0.16, "onset_of_direct_absorption_at_10_per_μm_eV": 1.84, "direct_absorption_at_589_nm_per_μm": 11, "efficiency_of_an_ideal_solar_cell_0.5_μm_thick_by_direct_absorption_percent": 27.5}, "structure": {"cell": {"a": 7.918, "b": 7.935, "c": 8.073, "alpha": 89.89, "beta": 75.87, "gamma": 60.13}, "sites": [["Rb", "1a", 0, 0, 0], ["Rb", "1a", 0.3159, 0.3434, 0.0037], ["Li", "1a", 0.1501, 0.4237, 0.5115], ["Np", "1a", 0.1657, 0.9172, 0.4884], ["Np", "1a", 0.6608, 0.4213, 0.4959], ["Np", "1a", 0.6608, 0.9169, 0.4963], ["S", "1a", 0.0424, 0.2246, 0.3148], ["S", "1a", 0.05, 0.7282, 0.3159], ["S", "1a", 0.2714, 0.108, 0.6741], ["S", "1a", 0.279, 0.6185, 0.6753], ["S", "1a", 0.5609, 0.7171, 0.3064], ["S", "1a", 0.5692, 0.2226, 0.3166], ["S", "1a", 0.7488, 0.6164, 0.6757], ["S", "1a", 0.7664, 0.1181, 0.6831]], "relaxed_in": "r²SCAN+rVV10", "starting_structure": "a calculated one from the Alexandria database"}, "ground_state": {"method": "r²SCAN+rVV10", "program": "dft", "energy_above_hull_meV_per_atom": 89, "magnetic_order": "ferromagnetic", "kind_of_order_is_decided_in_this_method": false}, "notes_on_the_results": {"notes": ["Every transition is moved up by 0.85 eV, which makes the least direct gap 1.54 eV, as in HSE06. The band gap in HSE06 is 1.38 eV, and without phonons nothing is absorbed between the two.", "The transition across r²SCAN+rVV10's least direct gap, at a point near k = (0.25, 0.62, −0.08), is weak: its Kane energy 2|p|²/m is 0.01 eV, as a mean over polarisations. The first transition at that point whose mean Kane energy is 1 eV or more lies 2.75 eV higher.", "Some polarisation reaches 1 per μm at 1.54 eV, and at 1.85 eV all of them do, a spread of 0.32 eV. The first polarisation lies nearly perpendicular to the ac plane and the last perpendicular to the ab plane, 83° apart.", "Up to 9 eV, the mean ε₂, smoothed by 0.1 eV, has peaks of 2.8 at 1.9 eV and 4.6 at 5.2 eV.", "Light of 589 nm lies above the direct gap, so the index there is the real part of a complex one, which we haven't tested and which can change fast with the wavelength. The mean index doesn't rise from 656 nm to 486, where it is 2.59 and 2.30, so it has no Abbe number.", "Sunlight (AM1.5G) offers 33.7 mA/cm² above the band gap of 1.38 eV, of which a film 500 nm thick on a mirror, with no reflection at its front, absorbs 27.7 by direct transitions. With only the radiative loss of a perfect absorber with that gap, a film's efficiency would be 27.5%. That is as uncertain as the absorption near the edge.", "The shift exceeds the gap that it corrects, so the strength of the absorption near the edge is uncertain. Where that absorption is strong, the index is uncertain too, even at long wavelengths. In a magnet one shift for all transitions is crude, and those within an ion's own shell, which colour many such crystals, are missing. With Np, spin–orbit coupling could lower the edge by anything from almost nothing to about 1.2 eV, and no value from this spectrum is corrected for that. If p, d or f levels of Np form a band edge, spin–orbit coupling mixes them, which can brighten a weak or forbidden transition, though not one that parity forbids, and can shrink the spread between polarisations. r²SCAN+rVV10 misplaces the f levels of Np, so the transitions from or to them are unreliable.", "The remaining notes are on the crystal's structure and ground state.", "The crystal's relaxation began in space group R3m with 14 atoms in the primitive cell, and didn't keep that symmetry.", "The magnetic order is undecided, since an order that lay near or below parallel spins in rougher runs has no final run on this structure."]}, "run_times": {"this_property": ["HSE06 single point with band energies, with its SCF unconverged (14 atoms, 3×3×3 k-mesh, bands at 9 k-points, spin-polarised): 1.8 min on 16 vCPUs (Intel Xeon).", "HSE06 single point with band energies, 2 runs (14 atoms, 3×3×3 k-mesh, bands at 9 k-points, spin-polarised): 23 to 59 min each on 16 vCPUs (Intel Xeon).", "PBEsol+U single point, 2 runs (14 atoms, 8 k-points, spin-polarised): 32 s to 5.2 min each on 4 vCPUs (Intel Xeon).", "PBEsol+U search for the lowest filling of the orbitals (14 atoms, 8 k-points, spin-polarised, light settings): 4.3 min on 4 vCPUs (Intel Xeon).", "r²SCAN+rVV10 single point with independent-particle optics, with its SCF unconverged, 2 runs (14 atoms, 120 k-points, 110 empty bands, spin-polarised): 11 to 21 min each on 16 vCPUs (Intel Xeon).", "r²SCAN+rVV10 single point with independent-particle optics (14 atoms, 120 k-points, 110 empty bands, k·p interpolation between the k-points, spin-polarised): 26 min on 32 vCPUs (Intel Xeon).", "r²SCAN+rVV10 single point with independent-particle optics (14 atoms, 120 k-points, 1 k-point for the optics, 59 empty bands, spin-polarised): 15 min on 16 vCPUs (AMD EPYC).", "Together these used 49 vCPU-hours."]}}